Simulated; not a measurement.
{"formula": "Pt2Cu2Au", "space_group": "Cmmm", "property": "Bader charges", "method": {"name": "r²SCAN, with Bader's analysis of the density", "program": "our DFT code", "known_error": "In our tests on over 100 crystals, our DFT code's and VASP's mean charges of an element differed by 0.01 e in the median, and by about 0.3 e at most, in perchlorates, where our DFT code's match a calculation with all the electrons."}, "notes": ["A Bader charge is not an oxidation state: in a salt it's usually smaller, and in an alloy it also counts how the atoms share the space.", "Our own script averages the atoms' charges, and gives any maximum of the density on a bond between two like atoms of a non-metal or metalloid to those atoms.", "Electrons between the atoms, as in an electride, count as an atom's unless the density has a maximum there.", "The values leave out spin–orbit coupling."], "structure": {"cell": {"a": 2.735, "b": 19.29, "c": 2.757}, "sites": [["Pt", "4i", 0, 0.19, 0], ["Cu", "4j", 0, 0.4017, 0.5], ["Au", "2a", 0, 0, 0]], "relaxed_in": "r²SCAN", "starting_structure": "a calculated one from the Alexandria database"}, "values": {"mean_charges_e": {"Pt": -0.23, "Cu": 0.38, "Au": -0.3}, "mean_basin_volumes_Å3": {"Pt": 17.2, "Cu": 10.5, "Au": 17.4}}, "ground_state": {"method": "r²SCAN", "program": "our DFT code", "energy_above_hull_meV_per_atom": 103, "magnetic_order": "none"}, "run_times": {"this_property": ["Our DFT code, r²SCAN single point with Bader charges (5 atoms, 1,440 k-points): 45 s on 4 vCPUs (Intel Xeon)."]}}